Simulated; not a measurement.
{"formula": "LiCo2Ge", "space_group": "Fm-3m", "property": "relaxed structure and formation energy", "method": {"name": "r²SCAN", "program": "dft", "known_error": "On magnetic metals in our tests, it missed measured formation enthalpies by 0.08 eV per atom and volumes by 2% on average. Its competing phases and elements may have used one too. Put on one zero, their energies agreed within 0.13 meV per atom in nine of ten, but about one magnetic run in fifty ended in another state."}, "notes": ["A learned potential took the relaxation's first steps, and DFT finished it. No distortion of lower symmetry was looked for, except any that an order of spins or orbitals brings, so the crystal may be unstable against one.", "The hull is built from a list of measured and predicted phases of these elements, in the same method. Most of those were relaxed by a learned potential and then loosely by DFT, which in a few left the potential's cell as it was.", "In our tests the cohesive energies of 22 transition metals missed by 0.4 eV per atom on average, and a compound carries its elements' errors in proportion.", "The states at the Fermi level are averaged over about 0.1 eV.", "The formation energy is relative to bcc Li, ferromagnetic fcc Co (lower in r²SCAN than its usual form) and diamond Ge.", "Our list of phases has no other structure of this formula, so none was compared.", "r²SCAN puts the magnetic metals Cr, Fe and Co too low in energy beside many of their compounds, so one that has been made can seem unstable, most of all where that element is among its competing phases. In our tests, the formation energies of CoSb, Co₂P, Zr₂Co, HfCo₂, FeGe, FeSi and Cr₃Si lay about 0.1 to 0.2 eV per atom above measured ones, but those of Pt's alloys with Cr or Fe (CrPt₃, FePt, FePt₃ and Fe₃Pt) lay about as far below."], "caution": "Some of these results are doubtful; see the notes after them.", "values": {"formation_energy_eV_per_atom": -0.075, "energy_above_hull_meV_per_atom": 95, "cohesive_energy_eV_per_atom": 3.8, "band_gap_eV": 0.0, "states_at_fermi_level_per_eV_per_atom": 0.33, "unenhanced_sommerfeld_coefficient_mJ_per_K2_per_mol_of_atoms": 0.79, "density_g_per_cm3": 7.61, "volume_Å3_per_atom": 10.77, "magnetic_order": "antiferromagnetic", "kind_of_order_is_decided_in_this_method": true, "net_moment_μB_per_formula_unit": 0.0, "dimensions_of_bonding": 3, "is_polar": false, "nearest_neighbours_Å": {"Co–Ge": 2.41, "Li–Co": 2.41}, "neighbours": {"Li": "8 Co at 2.41 Å and 6 Ge at 2.78 Å", "Co": "4 Li at 2.41 Å, 4 Ge at 2.41 Å and 6 Co at 2.78 Å", "Ge": "8 Co at 2.41 Å and 6 Li at 2.78 Å"}, "shortest_distances_of_other_pairs_Å": {"Li–Li": 3.93, "Ge–Ge": 3.93}, "lowest_mixture_of_other_formulas": [{"formula": "LiCoGe", "space_group": "P4/nmm", "share_of_atoms": 0.75, "formation_energy_eV_per_atom": -0.227, "structure_is_from": "Alexandria"}, {"formula": "Co", "share_of_atoms": 0.25}], "energy_above_that_mixture_meV_per_atom": 95}, "measured": ["Measured at an unlisted temperature: a = 5.673 Å (Zeitschrift für Naturforschung B 26, 62, 1971; COD 7222888). The relaxed volume is 5.7% smaller.", "Measured: volume 11.41 Å³/atom (diffraction)."], "structure": {"cell": {"a": 5.564}, "sites": [["Li", "4a", 0, 0, 0], ["Co", "8c", 0.25, 0.25, 0.25], ["Ge", "4b", 0.5, 0.5, 0.5]], "relaxed_in": "r²SCAN", "before_relaxation": {"source": "a measured one from the Crystallography Open Database", "space_group": "Fm-3m", "cell": {"a": 5.673}, "sites": [["Li", "4a", 0, 0, 0], ["Co", "8c", 0.25, 0.25, 0.25], ["Ge", "4b", 0.5, 0.5, 0.5]]}}, "notes_on_the_results": {"notes": ["Its volume ends 6% smaller than in the measured structure from which it began, which is beyond the usual error.", "The relaxed crystal is itself among the listed phases, one from the Materials Project, and the Materials Project or the COD lists a sample in its space group.", "DFT often gives a metal weak moments that the real one lacks, so this one's may not be real."]}, "run_times": {"relaxation_and_ground_state": ["r²SCAN single point, 10 runs: from 5 s (4 atoms, 1,024 k-points, light settings) to 14 s (8 atoms, 512 k-points, spin-polarised, light settings) on 4 vCPUs (AMD EPYC), summing to 91 s.", "r²SCAN single point (8 atoms, 2,916 k-points, spin-polarised): 20 s on 16 vCPUs (AMD EPYC).", "r²SCAN relaxation, 4 runs (4 atoms): from 8 s (1,024 k-points, 5 steps) to 17 s (18×18×18 k-mesh, 4 steps) on 4 vCPUs (AMD EPYC), summing to 45 s.", "r²SCAN relaxation (8 atoms, 500 k-points, spin-polarised, 5 steps): 9 s on 16 vCPUs (AMD EPYC).", "r²SCAN single point with band energies (8 atoms, 2,916 k-points, bands at 266 k-points, spin-polarised): 27 s on 16 vCPUs (AMD EPYC).", "Together these used 24 vCPU-minutes."]}}